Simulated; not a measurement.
{"material": "amorphous SiO₂/largely crystalline HfO₂ with an oxide layer of 75% Ba and 25% Dy", "family": "dipole layers between amorphous silica and largely crystalline hafnia", "design": {"dopant": "Ba", "codopant": "Dy", "share": 25}, "added_cations_1e14_per_cm2": {"Ba": 5.44, "Dy": 1.81}, "method": "Learned potentials made this structure. NEP89 quenched the two films, and PET-MAD relaxed them, and then, with every mass set to 25 u, melted the middle of the stack at 5000 K, held it at 3200 K for 4.5 ps, cooled it to 1400 K in 9 ps and then to 100 K, and relaxed it. r²SCAN in our DFT code at 500 eV (PAW, Γ point, dipole correction) then relaxed it for up to 12 steps, towards 0.12 eV/Å. Atoms tagged 0 stayed where the potentials put them, and those tagged 2 moved as one body. The undoped stacks' and crystalline oxides' values were calculated beforehand in our DFT code, with the same PAW files. A threshold shift is the vacuum step of a blank, which is the same stack with a layer of HfO₂, less this stack's. The learned potential is poor for open 4f shells, so it melted Y in place of Dy, and only the DFT relaxation tells the two apart. There Dy is trivalent, with its 4f electrons held in the core, so their levels are left out of the gap.", "check_against_measurements": "This method missed its check: for six elements, differences between mean shifts were 0.32 V off, where 0.25 was allowed and predicting no change gives 0.44. That supports a large change's direction, and not its size. The other quantities are unchecked. No measured shift was compared for Ba. Measured with Dy alone, in other stacks: about −0.25 V from a 1 nm cap, of which an unknown share reached the interface (Van Elshocht et al., Journal of Vacuum Science and Technology B 27, 209, 2009).", "limits": "There is no silicon channel, gate metal or fixed charge, and the layer was put at the interface by hand. The potentials have no explicit long-range electrostatics. PET-MAD's energies favour large dipoles more than r²SCAN's do, so it probably exaggerates differences between layers. The slab's free faces can set its gap. The melt's height is fixed by an assumed volume for each oxide, which the added thickness mostly repeats.", "note": "This is one small glass. Its step scatters from glass to glass by 0.6 to 1.2 V, depending on the layer, so only the mean of many is a prediction. A state's shares are as our DFT code divides it among the atoms, and another division would give other shares.", "caution": "Some of these results are doubtful; see the notes after them.", "zero_of_the_shifts": "The blank only adds HfO₂ to HfO₂, which should shift nothing, yet its vacuum step lies 0.26 ± 0.05 V from that of the stack with no layer, for an unknown cause. So the zero of these shifts is unsure by about that much, and those from the blank were mostly more negative than the measured ones.", "threshold_shift_of_all_cells_V": {"mean": -1.202, "standard_error": 0.08, "cells": 128, "mean_from_the_stack_with_no_layer": -0.937}, "r2SCAN": {"vacuum_step_hafnia_less_silica_eV": -0.313, "slab_gap_eV": 3.502, "highest_filled_state_shares": {"O": 0.94, "Si": 0.0, "Hf": 0.03, "Dy": 0.0, "Ba": 0.02}, "lowest_empty_state_shares": {"O": 0.62, "Si": 0.34, "Hf": 0.0, "Dy": 0.0, "Ba": 0.03}, "threshold_shift_V": -2.072, "largest_force_left_eV_per_angstrom": 0.418, "dopants": {"Ba": {"effective_coordination_number": 5.27, "oxygen_bond_angstrom": 2.702, "share_of_its_oxygens_on_Si": 0.76, "share_of_its_oxygens_on_Hf": 0.32}, "Dy": {"effective_coordination_number": 5.36, "oxygen_bond_angstrom": 2.273, "share_of_its_oxygens_on_Si": 0.73, "share_of_its_oxygens_on_Hf": 0.45}}, "Si_O_Si_bridges": 39, "oxygens_on_one_Si": 17, "O_O_bonds": 0}, "structure_from_the_learned_potentials": {"cell_angstrom": [10.5, 10.5, 30.0], "elements": "O Si Si Si O O O Si O O O Si Si O Si O Si Si Si O Si O O Si O O O Si Si O O O O O Si O O Si O O Si O O O O Si O O Si O O O O Si O Si O O O Si Si O O Si O O O O O O O O Hf O O Hf O O O O Hf O O Hf Hf O Hf O O O Hf O Hf O O O O O Hf O Hf O O O Hf O O Hf O O Hf Hf O O Hf O O O O Hf Hf O O O O Hf O Hf O O Hf O O O Hf O O O Hf O Hf O O Hf Dy O Dy Ba O O O Ba O Ba O O O Ba Ba O Ba", "tags": "11100011111001000110111001011001110001011000001100101011000001110010000121212211121221122211111221212111221211112122221122111122221211222222112111111111111111111", "positions_angstrom": [[5.213, 5.333, 12.084], [3.87, 4.445, 11.673], [6.342, 7.462, 9.394], [1.159, 3.825, 6.198], [6.919, 7.622, 6.214], [6.469, 1.469, 6.436], [10.022, 4.131, 10.12], [8.925, 3.532, 11.255], [1.087, 8.455, 17.081], [7.884, 10.326, 11.331], [5.367, 8.515, 10.097], [8.874, 3.632, 6.524], [10.361, 4.846, 8.699], [1.607, 1.579, 17.281], [3.841, 4.795, 6.002], [1.033, 4.197, 7.785], [7.846, 0.888, 7.113], [7.331, 0.9, 10.251], [4.586, 9.927, 10.239], [4.77, 3.497, 5.603], [6.754, 5.741, 11.92], [0.726, 0.197, 11.064], [7.448, 3.072, 18.905], [8.081, 8.376, 7.098], [1.217, 0.791, 8.435], [7.733, 4.534, 11.639], [1.856, 8.238, 7.616], [4.699, 7.172, 16.429], [0.626, 10.386, 9.584], [8.982, 2.022, 6.817], [10.392, 9.069, 9.068], [3.784, 3.134, 12.602], [1.124, 5.633, 16.966], [7.289, 6.431, 13.304], [2.26, 1.358, 7.332], [3.602, 4.779, 7.601], [3.718, 9.927, 8.826], [7.984, 10.229, 12.988], [2.317, 4.683, 5.41], [8.047, 2.304, 10.599], [0.765, 1.402, 15.87], [7.567, 8.204, 8.657], [1.594, 2.268, 6.184], [10.159, 4.002, 5.572], [4.715, 6.122, 5.68], [6.066, 3.047, 6.486], [8.3, 7.79, 15.335], [5.68, 0.694, 10.296], [0.318, 7.854, 8.091], [0.245, 6.421, 8.865], [3.695, 9.904, 11.557], [8.157, 9.908, 6.557], [0.757, 7.231, 14.855], [4.162, 3.597, 8.544], [10.178, 3.452, 18.874], [7.045, 7.694, 14.341], [7.372, 3.883, 5.962], [3.384, 2.216, 8.145], [7.768, 0.681, 8.698], [3.17, 9.232, 7.449], [5.41, 7.195, 6.69], [4.06, 3.954, 10.091], [6.962, 6.631, 10.594], [1.527, 7.067, 16.298], [5.585, 6.609, 8.205], [2.811, 0.039, 6.556], [2.624, 5.436, 11.831], [9.612, 7.793, 6.971], [8.996, 4.578, 7.846], [4.389, 8.449, 6.758], [5.712, 3.369, 8.058], [5.613, 7.387, 15.092], [4.348, 10.445, 24.162], [4.915, 5.802, 17.234], [5.82, 10.446, 22.777], [3.375, 10.467, 20.492], [3.055, 8.703, 24.534], [8.34, 6.944, 22.582], [4.95, 3.356, 18.732], [7.19, 8.736, 20.866], [0.768, 1.706, 19.212], [8.343, 3.445, 22.583], [9.704, 8.656, 20.677], [4.348, 3.446, 24.164], [6.932, 5.198, 23.068], [4.507, 8.601, 20.378], [0.754, 5.252, 19.174], [5.815, 6.947, 22.774], [0.249, 1.695, 24.585], [0.248, 8.697, 24.587], [5.974, 1.709, 19.446], [9.773, 0.798, 16.112], [8.719, 3.468, 20.446], [7.219, 1.622, 21.007], [2.002, 5.206, 20.944], [3.094, 10.447, 22.576], [5.496, 8.694, 24.59], [1.959, 8.736, 20.96], [9.6, 3.445, 24.165], [4.482, 1.798, 20.797], [1.681, 5.2, 23.062], [9.747, 1.694, 20.692], [0.824, 2.837, 15.145], [2.088, 6.967, 19.038], [1.685, 1.698, 23.061], [0.564, 6.949, 22.772], [7.013, 7.034, 18.856], [6.935, 1.696, 23.07], [1.96, 1.614, 20.848], [7.424, 4.595, 16.824], [6.049, 8.854, 19.099], [8.529, 6.902, 20.371], [5.82, 3.447, 22.777], [7.296, 5.113, 20.648], [1.684, 8.698, 23.06], [0.569, 10.447, 22.771], [0.246, 5.197, 24.587], [5.493, 5.197, 24.59], [1.62, 0.174, 15.136], [3.528, 3.64, 20.416], [9.598, 6.946, 24.164], [8.346, 10.44, 22.584], [4.541, 5.394, 20.248], [4.851, 8.503, 17.358], [7.281, 0.012, 18.882], [8.684, 10.436, 20.455], [3.092, 3.448, 22.58], [9.602, 10.444, 24.163], [8.306, 5.198, 24.538], [8.309, 1.698, 24.539], [0.712, 8.65, 19.238], [3.052, 5.202, 24.533], [4.748, 0.145, 18.868], [4.574, 1.286, 16.031], [6.933, 8.696, 23.067], [3.088, 6.956, 22.578], [0.567, 3.448, 22.772], [3.056, 1.699, 24.533], [4.345, 6.948, 24.162], [5.496, 1.696, 24.59], [3.334, 6.93, 20.549], [2.174, 10.248, 18.936], [8.306, 8.696, 24.54], [6.409, 4.958, 18.449], [3.293, 10.39, 16.955], [3.137, 7.167, 15.865], [10.067, 9.182, 15.351], [2.424, 7.649, 12.669], [10.152, 10.447, 18.945], [9.81, 5.221, 20.67], [2.193, 3.606, 18.96], [1.349, 2.106, 12.673], [7.392, 1.032, 13.735], [7.48, 1.937, 16.212], [9.732, 3.274, 12.586], [9.975, 6.937, 18.875], [6.867, 9.034, 13.421], [4.871, 0.981, 13.391], [3.225, 3.689, 16.53], [9.458, 9.769, 13.408], [9.462, 5.083, 15.148]]}, "structure_after_r2SCAN": {"cell_angstrom": [10.5, 10.5, 30.0], "elements": "O Si Si Si O O O Si O O O Si Si O Si O Si Si Si O Si O O Si O O O Si Si O O O O O Si O O Si O O Si O O O O Si O O Si O O O O Si O Si O O O Si Si O O Si O O O O O O O O Hf O O Hf O O O O Hf O O Hf Hf O Hf O O O Hf O Hf O O O O O Hf O Hf O O O Hf O O Hf O O Hf Hf O O Hf O O O O Hf Hf O O O O Hf O Hf O O Hf O O O Hf O O O Hf O Hf O O Hf Dy O Dy Ba O O O Ba O Ba O O O Ba Ba O Ba", "tags": "11100011111001000110111001011001110001011000001100101011000001110010000121212211121221122211111221212111221211112122221122111122221211222222112111111111111111111", "positions_angstrom": [[5.238, 5.535, 11.941], [4.018, 4.446, 11.681], [6.361, 7.445, 9.385], [1.159, 3.825, 6.198], [6.919, 7.622, 6.214], [6.469, 1.469, 6.436], [10.017, 4.06, 10.101], [8.864, 3.439, 11.221], [1.326, 8.002, 16.713], [7.948, 9.972, 11.1], [5.342, 8.423, 10.138], [8.874, 3.632, 6.524], [10.361, 4.846, 8.699], [2.001, 1.121, 16.775], [3.841, 4.795, 6.002], [1.033, 4.197, 7.785], [7.846, 0.888, 7.113], [7.396, 0.727, 10.261], [4.598, 9.868, 10.216], [4.77, 3.497, 5.603], [6.838, 5.629, 11.736], [0.432, 0.496, 10.988], [7.786, 2.664, 18.472], [8.081, 8.376, 7.098], [1.217, 0.791, 8.435], [7.496, 4.268, 11.304], [1.856, 8.238, 7.616], [4.918, 6.726, 16.098], [0.494, 10.458, 9.571], [8.982, 2.022, 6.817], [10.392, 9.069, 9.068], [4.153, 3.17, 12.636], [1.387, 5.175, 16.529], [7.58, 6.15, 13.076], [2.26, 1.358, 7.332], [3.602, 4.779, 7.601], [3.718, 9.927, 8.826], [8.124, 9.832, 12.743], [2.317, 4.683, 5.41], [8.214, 2.039, 10.722], [1.298, 0.872, 15.295], [7.567, 8.204, 8.657], [1.594, 2.268, 6.184], [10.159, 4.002, 5.572], [4.715, 6.122, 5.68], [6.066, 3.047, 6.486], [8.434, 7.518, 15.152], [5.738, 0.593, 10.318], [0.318, 7.854, 8.091], [0.245, 6.421, 8.865], [3.675, 9.896, 11.503], [8.157, 9.908, 6.557], [0.984, 6.865, 14.498], [4.162, 3.597, 8.544], [10.527, 2.998, 18.372], [7.222, 7.392, 14.112], [7.372, 3.883, 5.962], [3.384, 2.216, 8.145], [7.768, 0.681, 8.698], [3.17, 9.232, 7.449], [5.41, 7.195, 6.69], [4.083, 3.918, 10.095], [7.111, 6.56, 10.47], [1.763, 6.636, 15.924], [5.585, 6.609, 8.205], [2.811, 0.039, 6.556], [2.63, 5.218, 11.882], [9.612, 7.793, 6.971], [8.996, 4.578, 7.846], [4.389, 8.449, 6.758], [5.712, 3.369, 8.058], [5.777, 6.94, 14.73], [4.779, 9.988, 23.692], [5.143, 5.372, 16.902], [6.251, 9.99, 22.308], [3.77, 10.002, 20.042], [3.486, 8.246, 24.065], [8.772, 6.488, 22.113], [5.279, 2.883, 18.312], [7.593, 8.302, 20.398], [1.164, 1.263, 18.723], [8.775, 2.989, 22.114], [10.094, 8.217, 20.237], [4.779, 2.989, 23.695], [7.363, 4.742, 22.599], [4.904, 8.125, 19.93], [1.12, 4.787, 18.72], [6.246, 6.49, 22.305], [0.68, 1.238, 24.116], [0.68, 8.24, 24.118], [6.341, 1.257, 19.005], [10.243, 0.441, 15.514], [9.106, 3.007, 19.977], [7.642, 1.166, 20.531], [2.404, 4.748, 20.472], [3.526, 9.99, 22.107], [5.927, 8.238, 24.12], [2.373, 8.275, 20.496], [10.031, 2.989, 23.696], [4.892, 1.332, 20.374], [2.113, 4.743, 22.593], [10.166, 1.25, 20.204], [1.56, 2.229, 14.474], [2.458, 6.51, 18.566], [2.116, 1.241, 22.592], [0.995, 6.492, 22.302], [7.363, 6.577, 18.425], [7.366, 1.239, 22.6], [2.378, 1.187, 20.365], [7.605, 4.19, 16.4], [6.441, 8.406, 18.662], [8.908, 6.453, 19.919], [6.251, 2.99, 22.308], [7.68, 4.671, 20.222], [2.115, 8.242, 22.591], [1.0, 9.991, 22.302], [0.678, 4.74, 24.118], [5.924, 4.74, 24.121], [2.107, -0.488, 14.763], [3.889, 3.154, 19.948], [10.029, 6.49, 23.695], [8.777, 9.983, 22.115], [4.931, 4.926, 19.773], [5.146, 8.062, 16.983], [7.668, -0.429, 18.401], [9.078, 9.999, 19.976], [3.524, 2.992, 22.111], [10.034, 9.987, 23.694], [8.738, 4.742, 24.069], [8.74, 1.242, 24.07], [1.082, 8.203, 18.817], [3.484, 4.745, 24.064], [5.133, -0.32, 18.455], [4.939, 0.906, 15.742], [7.365, 8.24, 22.598], [3.52, 6.499, 22.109], [0.999, 2.992, 22.303], [3.488, 1.242, 24.064], [4.776, 6.491, 23.693], [5.928, 1.239, 24.121], [3.722, 6.463, 20.073], [2.539, 9.82, 18.499], [8.738, 8.239, 24.071], [6.686, 4.522, 18.094], [3.67, 9.93, 16.572], [3.371, 6.758, 15.503], [10.307, 8.773, 15.018], [2.964, 7.556, 12.758], [10.517, 9.995, 18.457], [10.194, 4.755, 20.21], [2.538, 3.134, 18.494], [1.502, 2.624, 12.055], [7.624, 0.684, 13.457], [7.9, 1.536, 15.867], [9.64, 3.444, 12.595], [10.329, 6.484, 18.441], [6.938, 8.713, 13.208], [5.036, 0.882, 13.206], [3.572, 3.264, 16.042], [9.552, 9.217, 13.093], [9.552, 4.894, 14.862]]}, "notes_on_the_results": {"known_limit": "Where our DFT code holds a lanthanide's 4f shell in the core, it uses pslibrary's PAW files with an added f projector. That projector was set by agreement with VASP, so a repeat in VASP isn't wholly independent. "}, "run_times": ["melt and quench of 2 cells with the learned potential PET-MAD, 64 runs (161 atoms): 2,192 to 5,043 s each on 4 vCPUs (AMD EPYC, Intel Xeon).", "r²SCAN relaxation in our DFT code, 128 runs (161 atoms): 113 to 1,314 s each on 16 vCPUs (AMD EPYC, Intel Xeon).", "HSE06 single point in our DFT code, 4 runs (161 atoms): 537 to 1,134 s each on 16 vCPUs (AMD EPYC, Intel Xeon)."]}